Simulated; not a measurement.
{"film": "amorphous In–Ga–Zn oxide (In:Ga:Zn = 2:1:2)", "defect": "one H in an oxygen vacancy", "method": "Plane-wave PAW DFT in VASP 6.6.1, with the potentials In_d, Ga_d_GW, Zn, O and H, at 450 eV, in a periodic amorphous cell of about 72 metal atoms, made self-consistent at the one k-point (¼, ¼, ¼). Each run begins with a rough one in PBEsol, which in a charged cell gives a BRMIX warning, as it starts from neutral atoms. Every run is a single point at a structure that r²SCAN relaxed in our DFT code, in a cell that a learned potential had quenched. A defect's structure is a minimum from a search about one site. It needn't be the lowest there, nor its charge the stable one. The cell has one defect for about 100 O, and a uniform background cancels any charge. Its O are matched to the perfect film's by the least movement, which also names any vacant site, and a distance from the defect is from the nearest of that site and its H. r²SCAN and LAK are meta-GGAs, and HSE06 is a screened hybrid. A shift is a core electron's binding energy, as XPS sees it, less its element's mean in the perfect cell. An initial-state shift has no hole, and is that of the depth of r²SCAN's 1s level, for the metals too. A shift with the hole comes from the cost in total energy of taking an electron from one atom's O 1s, In 3d, Ga 2p or Zn 2p shell and out of the cell, while the valence electrons relax, without spin, and the atoms and the other core electrons are held. That cost less the 1s level's depth is set against its mean over eight O, or two atoms of that metal, drawn at random from the perfect cell, and the difference is added to the initial-state shift. A defect's cell is aligned with the perfect one on the levels of the half of the atoms that lie furthest from the defect. The atoms described are any hydroxyl's O, the nearest metal to any H on metal and, where electrons are trapped, the nearby metal or pair of metals whose spheres gain most s electrons in r²SCAN. Beside an H, those must also match the metals that hold the electrons in our DFT code. If that leaves no O or no metal, the most changed one is added, which is that within 4 Å whose 1s level the defect moves most, up or down. In, Ga and Zn count as bonded to O within 2.65, 2.35 and 2.5 Å, and to H within 2.45, 2.2 and 2.25, and H to O within 1.3.", "film's_making": "The film is modelled by 7 cubic, periodic and stoichiometric cells of 161 atoms, with no surface and no hydrogen of their own. A learned potential cooled each from a melt, at 10 K/ps from 1,900 to 700 K, at no pressure. 1 more of this film's cells was dropped for beginning to crystallise. r²SCAN relaxed the cells to zero pressure, though a cube keeps a shear stress of about 1 GPa, and aged them: it put a vacancy (neutral, and +2) or a proton at each O, or a hydride beside each metal atom, relaxed, undid that and relaxed again, and kept any form that was over 0.04 eV lower with no O–O or metal–metal bond. A wider search can still find lower ones. A sputtered or ALD film isn't made so, and its structure may differ.", "known_errors": "An initial-state shift can have the wrong sign beside a defect: in our first 450 or so defects, r²SCAN's hole added 0.4 to 1.0 eV at a hydroxyl, and took 0.3 to 1.0 eV from a metal with trapped electrons, 0.2 ± 0.1 from a hydride's metal and 0.1 ± 0.2 from an O beside a vacancy. Beside a charged defect that was alone, with no free carriers, the shifts would be roughly 0.2 eV higher for each positive charge and lower for each negative one, which can be 100% of them, and that isn't added. The few drawn atoms leave the zero of the shifts with a hole unsure by about 0.04 eV, or 8% of a shift of 0.5 eV. In five defects' cells, a cutoff of 600 eV or four k-points moved r²SCAN's shifts by at most 0.01 eV, or 2% of their mean size. Between gases, such shifts were within about 5% of those of PySCF with all electrons, though each metal had only two or three gases. No larger cell was tried, and no second code has repeated a film.", "lab_check": "Against hydroxyls' measured O 1s shifts in eight crystalline hydroxides and oxyhydroxides, r²SCAN's were 14% (0.16 eV) off on average, mostly too small, which passes our bar of 25%. LAK's and HSE06's were 12% off. In amorphous InGaZnO₄, ZnGa₂O₄ and ZnAl₂O₄, seven separations of O 1s from a metal's line, less the same in that metal's own oxide, were 92% (0.23 eV) off in r²SCAN, which misses that bar, though the sources themselves scatter by 0.1 to 0.3 eV. The shifts of metal–metal bonds in GaSe and InSe had the right sign and were 33% too small, but are too few for a test. No shift at a vacancy or a hydride was checked.", "series": "XPS shifts: single H atoms in oxygen vacancies in amorphous In–Ga–Zn oxide (In:Ga:Zn = 2:1:2)", "cell": {"name": "cell 2, site 106", "atoms_with_no_defect": "In28 Ga14 Zn28 O91", "side_Å": 12.71, "film's_density_g/cm³": 6.03}, "charge": "+1", "hydrogen_is": "H on metal", "metals_about_the_vacant_site_in_the_perfect_film": "Ga2Zn", "atoms_within_4_Å_of_the_defect_or_described_below,_by_their_numbers_in_this_cell,_xyz_in_Å": "the vacant site: 0.02 0.14 0.24; H 160: 0.00 0.00 0.00; Ga 30: 1.09 -0.91 -0.67; Zn 47: -1.84 -0.70 0.48; O 101: -1.70 1.24 1.07; Ga 38: -0.21 1.48 2.11; O 114: 1.79 -1.89 0.78; O 91: -2.37 0.06 -1.37; O 143: 2.25 0.17 -1.67; O 115: 0.38 -2.36 -1.55; O 152: 0.88 0.25 2.95; Zn 62: 0.50 -1.68 2.51; O 78: -0.21 2.73 -1.34; O 134: -1.60 -1.30 2.42; O 126: 0.80 2.90 1.65; In 10: -2.29 2.14 -0.72; In 12: 0.93 1.62 -2.76; O 116: -2.42 -2.56 -0.15; Zn 58: -1.73 -0.36 -3.19; O 73: 0.11 -0.10 -3.68; Zn 48: 0.81 3.73 -0.10; In 20: 1.01 -3.81 0.16", "atoms": [{"line": "O 1s of atom 91", "is": "the most changed O within 4 Å", "neighbours_(and_how_many_O_each_metal_has)": "Zn at 1.98 Å (4 O), Zn at 2.07 Å (4 O), In at 2.16 Å (6 O), In at 2.18 Å (6 O)", "from_the_defect_Å": 2.74, "in_the_perfect_film": "Zn at 2.02 Å (4 O), Zn at 2.03 Å (4 O), In at 2.19 Å (6 O), In at 2.19 Å (6 O)", "moved_from_there_Å": 0.15, "initial-state_shift_in_r²SCAN_eV": -0.17, "of_which_the_change_from_the_perfect_film_eV": -0.25, "shift_with_the_hole_eV": {"r²SCAN": -0.25, "LAK": -0.26, "HSE06": -0.27}}, {"line": "Ga 2p of atom 30", "is": "the nearest metal to an H on metal", "neighbours": "O at 1.84, 1.87 and 1.87 Å; H at 1.57 Å; nearest metal In at 3.01 Å", "from_the_defect_Å": 1.57, "in_the_perfect_film": "O at 1.82, 1.84, 1.85 and 1.86 Å; nearest metal In at 3.01 Å", "moved_from_there_Å": 0.1, "initial-state_shift_in_r²SCAN_eV": 0.29, "of_which_the_change_from_the_perfect_film_eV": 0.11, "shift_with_the_hole_eV": {"r²SCAN": 0.14, "LAK": 0.11, "HSE06": 0.14}}], "other_atoms_within_4_Å": {"columns": "the atom (and its neighbours), its distance from the defect in Å, its initial-state shift in r²SCAN, and the change in that from the perfect film, in eV", "rows": ["Zn 47 (4 O and 1 H, was 4 O) 2.03 0.39 0.05", "O 101 (InGaZn) 2.21 -0.11 -0.07", "Ga 38 (4 O) 2.31 0.07 0.12", "O 114 (In2GaZn) 2.71 0.22 -0.03", "O 143 (InGa2Zn) 2.80 0.79 -0.10", "O 115 (In2GaZn) 2.85 -0.10 -0.11", "O 152 (Ga2Zn) 2.85 0.10 -0.08", "Zn 62 (5 O) 2.95 0.12 -0.19", "O 78 (In3Zn) 3.04 0.18 0.03", "O 134 (In2Zn2) 3.07 0.31 -0.03", "O 126 (InGaZn) 3.20 -0.13 0.05", "In 10 (6 O) 3.20 0.04 -0.03", "In 12 (5 O) 3.33 0.37 -0.06", "O 116 (In4Zn) 3.53 -0.23 -0.09", "Zn 58 (4 O) 3.65 -0.02 -0.13", "O 73 (InGaZn2) 3.68 0.02 -0.03", "Zn 48 (4 O) 3.69 0.16 -0.05", "In 20 (6 O) 3.94 -0.25 -0.09"]}, "initial-state_shifts_in_r²SCAN_of_the_cell's_90_O": {"mean_change_from_the_perfect_film_of_the_11_within_4_Å_eV": -0.07, "greatest_eV": {"here": 0.79, "at_the_same_sites_in_the_perfect_film": 0.9}, "number_over_+0.8_eV": {"here": 0, "at_the_same_sites_in_the_perfect_film": 1}}, "rough_addition_to_the_shifts_beside_the_defect_if_it_were_alone,_with_no_background_or_free_carriers,_as_a_point_charge_in_the_film's_calculated_static_permittivity_eV": 0.2, "mean_seconds_for_one_hole_on_16_vCPUs,_with_the_last_two_starting_from_r²SCAN's_orbitals": {"the start in PBEsol": 209, "r²SCAN": 374, "LAK": 633, "HSE06": 2465}, "run_times": ["r²SCAN ground state, with core levels and field gradients, in VASP, 2 runs (161 atoms): 639 to 790 s each on 16 vCPUs (AMD EPYC).", "single points with a core hole in r²SCAN, then LAK, then HSE06, in VASP, 2 runs (161 atoms): 3,628 to 3,737 s each on 16 vCPUs (AMD EPYC).", "LAK ground state, with core levels and field gradients, in VASP (161 atoms): 557 s on 16 vCPUs (Intel Xeon).", "HSE06 ground state, with core levels and field gradients, in VASP (161 atoms): 4,109 s on 16 vCPUs (AMD EPYC)."]}